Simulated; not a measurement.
{"formula": "BaIn6Bi4", "space_group": "P-6m2", "property": "electric field gradients and quadrupole couplings", "method": {"name": "r²SCAN+rVV10", "program": "dft", "known_error": "In our tests on 74 crystals, 83 quadrupole couplings of various elements lay typically 10% from the measured ones, and within 25% four times in five, though small ones can be far off."}, "notes": ["Spin–orbit coupling is left out, which can move the gradients at and beside In and Bi. In our tests it moved some heavy elements' by next to nothing, and Bi's in Bi₂Se₃ by over half."], "caution": "Some of these results are doubtful; see the notes after them.", "values": {"sites": null}, "structure": {"cell": {"a": 9.245, "c": 4.793}, "sites": [["Ba", "1a", 0, 0, 0], ["In", "3j", 0.5437, 0.4563, 0], ["In", "3k", 0.2006, 0.7994, 0.5], ["Bi", "1c", "1/3", "2/3", 0], ["Bi", "3k", 0.817, 0.183, 0.5]], "relaxed_in": "r²SCAN+rVV10", "starting_structure": "a calculated one from the Alexandria database"}, "ground_state": {"method": "r²SCAN+rVV10", "program": "dft", "energy_above_hull_meV_per_atom": 107, "magnetic_order": "none"}, "notes_on_the_results": {"notes": ["The gradients are for atoms at rest. Vzz is the tensor's principal value of largest size, in 10²¹ V/m², and η its asymmetry. C_Q is the size of eQVzz/h, for ²⁰⁹Bi, which has spin 9/2 and Q = −422 mb (arXiv:2503.19488). A site's number counts its element's sites in the structure's order. None is given as a value, since a gradient at Bi didn't settle.", "The gradient at Bi1 didn't settle, since its Vzz of about +0.39 changes by 0.65 on a coarser mesh of k-points.", "At Bi2, Vzz = −33.9 at right angles to c and η = 0.81, so ²⁰⁹Bi has C_Q = 346 MHz and its highest NQR line at 54.4 MHz.", "By Löwdin's projections, Bi2's p orbital along the axis of Vzz holds 1.20 electrons, and the two across it 1.05 each on average. These counts move charge from anions to cations, so they compare only between sites with like neighbours, and to about 0.03 electron. In our tests an imbalance of under 0.2 electron followed the gradient poorly.", "Vzz at other sites: Ba −5.08, In1 +3.02, In2 +5.08.", "At another element's site that isn't called unsure, a coarser mesh of k-points may change the gradient by up to a quarter, or by 0.04 × 10²¹ V/m² where it is small."]}, "run_times": {"this_property": ["r²SCAN+rVV10 single point with electric field gradients (11 atoms, 637 k-points, 800 eV cutoff): 42 s on 16 vCPUs (AMD EPYC).", "r²SCAN+rVV10 single point with electric field gradients (11 atoms, 297 k-points, 800 eV cutoff): 2.4 min on 4 vCPUs (Intel Xeon).", "r²SCAN+rVV10 single point (11 atoms, 297 k-points): 64 s on 4 vCPUs (AMD EPYC).", "Together these used 25 vCPU-minutes."]}}